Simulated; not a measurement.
{"formula": "Ti2PtAl", "space_group": "F-43m", "property": "relaxed structure and formation energy", "method": {"name": "r²SCAN", "program": "dft", "known_error": "On alloys and other crystals with few anions or none in our tests, it missed measured formation enthalpies by 0.05 eV per atom and volumes by 1.5% on average. Its competing phases and elements may have used any of our builds. Put on one zero, their energies agreed within 0.13 meV per atom in nine of ten, but about one magnetic run in fifty ended in another state."}, "notes": ["A learned potential took the relaxation's first steps, and DFT finished it. No distortion of lower symmetry was looked for, except any that an order of spins or orbitals brings, so the crystal may be unstable against one.", "The values with spin–orbit coupling rest on a further run, with no atom moved and the spins started along c. All the others leave it out.", "The hull is built from a list of measured and predicted phases of these elements, in the same method. Most of those were relaxed by a learned potential and then loosely by DFT, which in a few left the potential's cell as it was.", "In our tests the cohesive energies of 22 transition metals missed by 0.4 eV per atom on average, and a compound carries its elements' errors in proportion.", "The states at the Fermi level are averaged over about 0.1 eV.", "A label such as Ti1 counts that element's sites, in the structure's order.", "The formation energy is relative to ω-Ti (lower in r²SCAN than its usual form), fcc Pt and fcc Al.", "Our list of phases has no other structure of this formula, so none was compared.", "r²SCAN can give a metal moments that are too large, or that the real one lacks, and can choose the wrong order."], "structure": {"cell": {"a": 6.289}, "sites": [["Ti", "4a", 0, 0, 0], ["Ti", "4c", 0.25, 0.25, 0.25], ["Pt", "4b", 0.5, 0.5, 0.5], ["Al", "4d", 0.75, 0.75, 0.75]], "relaxed_in": "r²SCAN", "before_relaxation": {"source": "a calculated one from the Open Quantum Materials Database", "space_group": "F-43m", "cell": {"a": 6.302}, "sites": [["Ti", "4a", 0, 0, 0], ["Ti", "4c", 0.25, 0.25, 0.25], ["Pt", "4b", 0.5, 0.5, 0.5], ["Al", "4d", 0.75, 0.75, 0.75]]}}, "values": {"formation_energy_eV_per_atom": -0.803, "energy_above_hull_meV_per_atom": 2, "cohesive_energy_eV_per_atom": 5.46, "band_gap_eV": 0.0, "states_at_fermi_level_per_eV_per_atom": 0.13, "unenhanced_sommerfeld_coefficient_mJ_per_K2_per_mol_of_atoms": 0.32, "density_g_per_cm3": 8.48, "volume_Å3_per_atom": 15.55, "magnetic_order": "ferromagnetic", "kind_of_order_is_decided_in_this_method": true, "net_moment_μB_per_formula_unit": 3.0, "formation_energy_with_spin_orbit_eV_per_atom": -0.801, "band_gap_with_spin_orbit_eV": 0.0, "states_at_fermi_level_with_spin_orbit_per_eV_per_atom": 0.13, "dimensions_of_bonding": 3, "is_polar": false, "nearest_neighbours_Å": {"Ti–Al": 2.72, "Ti–Pt": 2.72, "Ti–Ti": 2.72}, "neighbours": {"Ti1": "4 Ti at 2.72 Å, 4 Al at 2.72 Å and 6 Pt at 3.14 Å", "Ti2": "4 Pt at 2.72 Å, 4 Ti at 2.72 Å and 6 Al at 3.14 Å", "Pt": "10 Ti (4 at 2.72 and 6 at 3.14 Å) and 4 Al at 2.72 Å", "Al": "10 Ti (4 at 2.72 and 6 at 3.14 Å) and 4 Pt at 2.72 Å"}, "lowest_mixture_of_other_formulas": [{"formula": "Ti3Pt", "space_group": "Pm-3n", "share_of_atoms": 0.4, "formation_energy_eV_per_atom": -0.694, "structure_is_from": "the Materials Project"}, {"formula": "Ti2PtAl3", "space_group": "P6_3/mmc", "share_of_atoms": 0.3, "formation_energy_eV_per_atom": -0.762, "structure_is_from": "Alexandria"}, {"formula": "TiPtAl", "space_group": "P-62c", "share_of_atoms": 0.3, "formation_energy_eV_per_atom": -0.994, "structure_is_by_analogy": true}], "energy_above_that_mixture_meV_per_atom": 2}, "notes_on_the_results": {"notes": ["It has no gap, as the valence and conduction bands overlap, by at least 0.28 eV.", "With spin–orbit coupling it has no gap, as the valence and conduction bands, of both spins together, overlap by at least 0.28 eV. Without it there is none, as they overlap by at least 0.28 eV. The two overlaps come from different k-points, so a change in them needn't all be the coupling's."]}, "run_times": {"relaxation_and_ground_state": ["The learned potential PET-MAD, first guess at the structure, which DFT may not use (4 atoms): 16 s on 4 vCPUs (AMD EPYC).", "r²SCAN single point, 12 runs: from 5 s (4 atoms, 5×5×5 k-mesh, spin-polarised) to 39 s (16 atoms, 128 k-points, spin-polarised, light settings) on 4 vCPUs (Intel Xeon), summing to 3.8 min.", "r²SCAN single point (16 atoms, 128 k-points, spin-polarised, light settings): 12 s on 16 vCPUs (Intel Xeon).", "r²SCAN relaxation (4 atoms, 9×9×9 k-mesh, spin-polarised, 4 steps): 11 s on 4 vCPUs (Intel Xeon).", "r²SCAN relaxation, 3 runs (spin-polarised, 4 steps): from 9 s to 12 s (both of those: 8 atoms, 196 k-points) on 16 vCPUs (Intel Xeon), summing to 31 s.", "r²SCAN single point (8 atoms, 256 k-points, spin-polarised, light settings): 38 s on 4 vCPUs (Intel Xeon).", "r²SCAN single point with band energies, 4 runs (4 atoms, 15×15×15 k-mesh, spin-polarised): from 16 s (bands at 7 k-points) to 25 s (bands at 132 k-points) on 4 vCPUs (Intel Xeon), summing to 76 s.", "r²SCAN single point with band energies (4 atoms, 15×15×15 k-mesh, bands at 376 k-points, spin-polarised): 15 s on 16 vCPUs (Intel Xeon).", "r²SCAN single point with density of states (4 atoms, 13×13×13 k-mesh, spin-polarised): 13 s on 4 vCPUs (Intel Xeon).", "r²SCAN+SOC single point with density of states (4 atoms, 13×13×13 k-mesh): 29 s on 16 vCPUs (Intel Xeon).", "r²SCAN+SOC single point with band energies (4 atoms, 13×13×13 k-mesh, bands at 16 k-points): 61 s on 4 vCPUs (Intel Xeon).", "Together these used 53 vCPU-minutes."]}}